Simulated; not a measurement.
{"formula": "Tl3BiPu2Te6", "space_group": "C2/m", "property": "electric field gradients and quadrupole couplings", "method": {"name": "r²SCAN+rVV10", "program": "dft", "known_error": "In our tests on 74 crystals, none a known magnet or with a U, 83 quadrupole couplings lay typically 10% from the measured ones, but small ones can be far off, and in four salts with nearly degenerate d orbitals Fe's Mössbauer splittings were mostly 1.6 to 3 times too large."}, "notes": ["The gradients are for atoms at rest. Vzz is the tensor's principal value of largest size. A coupling is the size of eQVzz/h, for the isotope's tabulated quadrupole moment Q (Stone, IAEA, INDC(NDS)-0833, 2021, and for Bi arXiv:2503.19488). A site's number counts its element's sites in the structure's order. The gradients are calculated with harder PAW data than usual, which can change the gradients at elements other than Bi by about a tenth.", "Spin–orbit coupling is left out, which can move the gradients at and beside Tl, Bi, Pu and Te. In our tests it moved some heavy elements' by next to nothing, and Bi's in Bi₂Se₃ by over half.", "The gradients are those of the magnetic state, whose order, uneven filling of the orbitals or slight distortion can give a site a gradient or an asymmetry that the structure's symmetry forbids. Where it makes a site's atoms differ, the largest is given. An NQR line leaves out the hyperfine field of that order, which would split it.", "The remaining notes are on the crystal's structure and ground state.", "A partly filled 5f shell has several states in r²SCAN, and a calculation can end in one that is up to 0.1 eV per atom above the lowest, with another gap and another ranking of the magnetic orders.", "The ground state's band edges weren't searched for again with spin–orbit coupling, so its gap with that may be too wide. The ground state's two gaps alone don't show whether spin–orbit coupling has inverted the bands.", "With moments on an open 5f shell, the gap in r²SCAN+rVV10 was typically one to two thirds of HSE06's in our tests, both without spin–orbit coupling, which may narrow them.", "With spin–orbit coupling a gap in r²SCAN+rVV10 is usually too narrow, unless the bands are inverted, so it needn't be nearer the real one than the gap without.", "r²SCAN+rVV10 can choose the wrong magnetic order, or give one to a crystal that really has none."], "caution": "The crystal's structure or ground state is in some doubt; see the notes after the results.", "values": {"sites": {"Tl1": {"Vzz_1e21_V_per_m2": -2.44, "asymmetry": 0.57}, "Tl2": {"Vzz_1e21_V_per_m2": -2.46, "asymmetry": 0.72}, "Bi": {"Vzz_1e21_V_per_m2": -11.4, "asymmetry": 0.3, "Vzz_axis": "at 55° to its shortest bond (to Te)", "isotope": "209Bi", "quadrupole_coupling_size_MHz": 117, "highest_NQR_line_MHz": 19.3}, "Pu": {"Vzz_1e21_V_per_m2": null}, "Te1": {"Vzz_1e21_V_per_m2": 23.3, "asymmetry": 0.4}, "Te2": {"Vzz_1e21_V_per_m2": 21.8, "asymmetry": 0.25}}}, "structure": {"cell": {"a": 7.796, "b": 13.731, "c": 8.369, "beta": 108.63}, "sites": [["Tl", "2a", 0, 0, 0], ["Tl", "4g", 0, 0.3313, 0], ["Bi", "2d", 0, 0.5, 0.5], ["Pu", "4h", 0, 0.1661, 0.5], ["Te", "4i", 0.2394, 0, 0.7223], ["Te", "8j", 0.2401, 0.3337, 0.7197]], "relaxed_in": "r²SCAN+rVV10", "starting_structure": "a calculated one from the Alexandria database"}, "ground_state": {"method": "r²SCAN+rVV10", "program": "dft", "energy_above_hull_meV_per_atom": 6, "magnetic_order": "antiferromagnetic"}, "notes_on_the_results": {"notes": ["In 10²¹ V/m², Vzz comes out as +9.5 (asymmetry 0.04) at Pu. That isn't given as a value, since the f shell may be partly filled, and this calculation can't be relied on for which of its orbitals are filled.", "By Löwdin's projections, Bi's p orbital along the axis of Vzz holds 0.86 electrons, and the two across it 0.80 each on average. These counts move charge from anions to cations, so they compare only between sites with like neighbours, and to about 0.03 electron. In our tests an imbalance of under 0.2 electron followed the gradient poorly.", "The remaining notes are on the crystal's structure and ground state.", "The ground state's moments on plutonium are the spins alone, without the orbital moments that spin–orbit coupling brings. The real moments on plutonium, and their order, may be quite different, or they may vanish.", "Against the structure on which the magnetic orders were first compared, the lowest one's relaxation strains the crystal by up to 2.4%."]}, "run_times": {"this_property": ["r²SCAN+rVV10 single point with electric field gradients (24 atoms, 48 k-points, spin-polarised, 800 eV cutoff): 5.3 min on 32 vCPUs (Intel Xeon).", "r²SCAN+rVV10 single point (24 atoms, 48 k-points, spin-polarised): 2.7 min on 16 vCPUs (Intel Xeon).", "Together these used 3.6 vCPU-hours."]}}